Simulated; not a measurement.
{"formula": "CoClF2", "space_group": "P-1", "property": "effective masses", "method": {"name": "r²SCAN+U+rVV10 without spin–orbit coupling or phonons, as the bare bands' conductivity masses, averaged over each edge's carriers at 300 K", "program": "The DFT code and BoltzTraP2 26.3.1"}, "notes": ["The layers lie in the ab plane.", "A carrier's mass is the harmonic mean over directions.", "The distance to the next band is the least at one k-point, among the states within 0.1 eV of the edge.", "The moments are held in their order, which a real crystal may have lost at 300 K. Another order, even of nearly the same energy, can halve or double a heavy mass.", "Values are capped at 50 mₑ. A heavier mass is only rough, and the interpolation's noise can make it far too light.", "These masses can depend strongly on the U, and with the same U two codes differed by a quarter in one of our tests. Real carriers in such a crystal may hop as small polarons, which are left out.", "The remaining notes are on the crystal's structure and ground state.", "In our tests on five chlorides and bromides, the gap in r²SCAN with a U was up to 1.5 eV too narrow. We have tested no fluoride, whose gap may be several eV too narrow.", "r²SCAN+U+rVV10 can choose the wrong magnetic order, or give one to a crystal that really has none."], "caution": "Some of these results are doubtful; see the notes after them.", "values": {"electron_mass_mₑ": 1.1, "electron_masses_by_direction_mₑ": {"at 6° from b": 0.43, "at 6° from a": 4.1, "normal to the ab plane": 32}, "electron_mass_within_layers_mₑ": 0.77, "electron_density_of_states_mass_mₑ": 2.7, "effective_density_of_conduction_states_at_300_K_per_cm3": 1.1e+20, "distance_to_the_next_conduction_band_of_its_spin_eV": 0.23, "hole_mass_mₑ": 3.5, "hole_masses_by_direction_mₑ": {"along a": 1.3, "along b": 11, "normal to the ab plane": "over 50"}, "hole_mass_within_layers_mₑ": 2.3, "hole_density_of_states_mass_mₑ": 6.5, "effective_density_of_valence_states_at_300_K_per_cm3": 4.2e+20, "distance_to_the_next_valence_band_of_its_spin_eV": 0.45}, "structure": {"cell": {"a": 3.264, "b": 5.391, "c": 7.469, "alpha": 83.72, "beta": 83.65, "gamma": 90.05}, "sites": [["Co", "2i", 0.2512, 0.249, 0.0039], ["Cl", "2i", 0.4106, 0.6715, 0.5222], ["F", "2i", 0.2168, 0.5708, 0.1219], ["F", "2i", 0.2802, 0.9381, 0.8726]], "relaxed_in": "r²SCAN+U+rVV10 (U = 2.3 eV on Co)", "starting_structure": "a calculated one from the Alexandria database"}, "ground_state": {"method": "r²SCAN+U+rVV10", "program": "dft", "energy_above_hull_meV_per_atom": 83, "magnetic_order": "antiferromagnetic", "kind_of_order_is_decided_in_this_method": false}, "notes_on_the_results": {"notes": ["Holes: 1.29 mₑ along a, 10.9 along b and 1400 normal to the ab plane, with a harmonic mean of 3.47. Within the layers the mass runs from 1.29 mₑ along a to 10.9 along b, with a harmonic mean of 2.31. Their density-of-states mass, with all bands and valleys, is 6.53 mₑ. At the edge's own wavevector, the next band of its spin lies 0.60 eV lower. Among the states within 0.1 eV of the edge, that vertical distance falls to about 0.45 eV.", "The magnetic cell is twice as large as the crystal's primitive cell. That folds the bands, so the next band can be the same one, brought from another wavevector.", "The remaining notes are on the crystal's structure and ground state.", "The magnetic order is undecided, since the lowest states are too close to rank with confidence."], "on_the_method": {"known_error": "We have no test on magnets or on bands as narrow as its holes', whose masses depend strongly on the functional and the U, and whose real carriers often hop as small polarons."}}, "run_times": {"this_property": ["r²SCAN+U+rVV10 single point with band energies, 5 runs (16 atoms, 192 k-points, spin-polarised): from 40 s to 83 s (both of those: bands at 320 k-points) on 16 vCPUs (Intel Xeon), summing to 4.7 min.", "BoltzTraP2, band interpolation and Boltzmann transport (16 atoms, 6 bands, 652 irreducible k-points): 11 s on 4 vCPUs (AMD EPYC).", "Together these used 76 vCPU-minutes."]}}